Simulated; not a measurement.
{"material": "monolayer Bi₂Se₃ on Co(10-10)", "family": "contacts to monolayer semiconductors", "design": {"channel": "Bi2Se3", "contact": "Co", "face": "(10-10)"}, "system": "monolayer Bi₂Se₃ on Co(10-10)", "channel": "Bi₂Se₃", "contact": "Co", "contact_structure": "hcp", "contact_face": "(10-10)", "method": "One unstrained sheet on a slab of the contact, relaxed in r²SCAN+rVV10 by our DFT code, with 0.1 eV of Gaussian smearing, from a structure that the learned potential PET-MAD had chosen and relaxed. The Fermi level and the electrostatic potential are from r²SCAN+rVV10 single points in our DFT code. The work of separation is from r²SCAN+rVV10 single points on the whole and its two parts, in our DFT code. The free sheet's HSE06 band edges, from our DFT code, with spin–orbit shifts from HSE06 runs with and without the coupling in our DFT code, are placed by the electrostatic potential at the sheet's innermost atoms. The values are the cells' weighted mean. The check against measurements used spin–orbit shifts from r²SCAN+rVV10 in VASP, and wasn't repeated with the shifts that are used here.", "check_against_measurements": {"summary": "Against published spectra of 18 monolayers on clean conductors (such as those of Bruix et al.), hole barriers were 0.20 eV off (root mean square, and 0.64 at worst), and the change from one channel to another 0.13 eV off, while three monolayer transistors' electron barriers (Xing et al. and Liu et al.) were 0.16 to 0.63 eV under the calculated ones. The change from one contact to another is much less sure: in those spectra it was 0.23 eV off, no better than predicting no change (0.20), and in devices, mostly of thicker flakes that were calculated as one sheet, it was 0.34 eV off against 0.42, a gain that rests on one laboratory's series, with only 5 of 14 large calculated changes measured at half their size or more. One more measured contact gave no result, as its relaxation didn't settle. A later comparison, with one spectrum each of MoSSe, WSSe, PtTe₂, phosphorene, arsenene and PbI₂ (such as that of Sakano et al.), was worse: their hole barriers were 0.38 eV off (0.73 for phosphorene), and a change of channel 0.41 eV, against 0.73 for predicting none. Beyond those, only the dichalcogenides of Mo and W, PtSe₂, InSe and GaSe were compared. The other properties, the metallic compounds and most of the other contacts weren't.", "properties": {"electron barrier": {"bar": "missed, with an error of 0.23 eV in a change of contact in spectra, against 0.20 for predicting no change, though it met the bar in devices and, over all the spectra, for a change of channel", "least_change_taken_as_resolved": "0.45 eV"}, "hole barrier": {"bar": "missed, with an error of 0.23 eV in a change of contact in spectra, against 0.20 for predicting no change, though it met the bar in devices and, over all the spectra, for a change of channel", "least_change_taken_as_resolved": "0.45 eV"}}, "failed": {"a barrier's change between two contacts, against spectra": "an error in a change of 0.23 eV, against a bar of 0.40 and 0.20 for predicting no change, though it beat that against devices"}}, "limits": "This is an ideal, clean and static contact to an undoped sheet, unlike a metal that is evaporated straight onto one. The free sheet's edges are moved rigidly, which leaves out the contact's screening of the gap and the mixing of their states. Barriers read from transistors can be far lower. Only pure Fe, Co and Ni have spin, and no charge density wave is looked for, though a contact's free top layer can relax into one. The sheet can shift one thin slab's work function by up to about 0.3 eV.", "caution": "Some of these results are doubtful; see the notes after them.", "definitions": "The electron barrier is the sheet's conduction edge less the Fermi level, and the hole barrier the Fermi level less its valence edge. The spacing is between the two facing planes of atoms. The work of separation parts the two without letting either relax.", "free_sheet": {"structure": "quintuple layer", "lattice_A": [4.129, 4.129], "ionisation_energy_eV": 6.283, "electron_affinity_eV": 5.511}, "values": {"electron_barrier_eV": -0.632, "hole_barrier_eV": 1.404, "work_function_of_slab_underside_eV": 4.817, "vacuum_level_change_on_adding_sheet_eV": 0.141, "rigid_work_of_separation_J_per_m2": 2.878, "spacing_between_outer_planes_A": 1.989}, "cells": [{"contact_thickness": "8 planes", "contact_strains": [0.0316, -0.0323], "area_A2": 29.54, "weight": 0.5, "values": {"electron_barrier_eV": -0.681, "hole_barrier_eV": 1.453, "work_function_of_slab_underside_eV": 4.857, "vacuum_level_change_on_adding_sheet_eV": 0.066, "rigid_work_of_separation_J_per_m2": 2.655, "spacing_between_outer_planes_A": 2.161}, "largest_force_eV_per_A": 0.044, "structure_from_learned_potential": {"cell_A": [[4.129, 0.0, 0.0], [0.0, 7.152, 0.0], [0.0, 0.0, 29.583]], "symbols": ["Bi", "Bi", "Se", "Se", "Se", "Bi", "Bi", "Se", "Se", "Se", "Co", "Co", "Co", "Co", "Co", "Co", "Co", "Co", "Co", "Co", "Co", "Co", "Co", "Co", "Co", "Co", "Co", "Co", "Co", "Co", "Co", "Co", "Co", "Co"], "positions_A": [[3.338, 4.991, 21.139], [3.168, 5.96, 15.733], [3.336, 7.437, 19.044], [1.258, 3.843, 15.238], [5.395, 6.211, 22.583], [5.407, 8.591, 20.89], [7.519, 9.648, 17.466], [5.401, 10.964, 18.951], [5.322, 8.091, 15.36], [7.465, 9.811, 22.548], [0.063, -0.011, 13.641], [0.106, 2.38, 13.745], [0.052, 4.788, 13.618], [2.118, 5.965, 13.077], [2.155, 1.191, 13.165], [2.17, 3.571, 13.13], [0.0, 5.96, 11.625], [0.0, 1.192, 11.625], [0.0, 3.576, 11.625], [2.065, 4.768, 11.038], [2.065, 0.0, 11.038], [2.065, 2.384, 11.038], [0.0, 4.768, 9.57], [0.0, 0.0, 9.57], [0.0, 2.384, 9.57], [2.065, 3.576, 8.977], [2.065, 5.96, 8.977], [2.065, 1.192, 8.977], [0.0, 3.576, 7.494], [0.0, 5.96, 7.494], [0.0, 1.192, 7.494], [2.065, 2.384, 7.0], [2.065, 4.768, 7.0], [2.065, 0.0, 7.0]]}, "structure_after_dft": {"cell_A": [[4.129, 0.0, 0.0], [0.0, 7.152, 0.0], [0.0, 0.0, 29.583]], "symbols": ["Bi", "Bi", "Se", "Se", "Se", "Bi", "Bi", "Se", "Se", "Se", "Co", "Co", "Co", "Co", "Co", "Co", "Co", "Co", "Co", "Co", "Co", "Co", "Co", "Co", "Co", "Co", "Co", "Co", "Co", "Co", "Co", "Co", "Co", "Co"], "positions_A": [[2.28, 4.608, 21.537], [2.169, 5.924, 15.63], [2.274, 7.068, 19.387], [0.098, 3.911, 15.877], [4.337, 5.84, 22.978], [4.345, 8.201, 21.254], [6.392, 9.334, 17.875], [4.315, 10.601, 19.454], [4.243, 8.024, 15.967], [6.405, 9.418, 22.917], [0.013, 0.021, 13.667], [0.017, 2.373, 13.944], [0.032, 4.758, 13.67], [2.077, 5.964, 12.97], [2.078, 1.199, 12.971], [2.084, 3.559, 12.972], [0.0, 5.96, 11.621], [0.0, 1.192, 11.621], [0.0, 3.576, 11.621], [2.065, 4.768, 10.845], [2.065, 0.0, 10.845], [2.065, 2.384, 10.845], [0.0, 4.768, 9.446], [0.0, 0.0, 9.446], [0.0, 2.384, 9.446], [2.065, 3.576, 8.682], [2.065, 5.96, 8.682], [2.065, 1.192, 8.682], [0.0, 3.576, 7.281], [0.0, 5.96, 7.281], [0.0, 1.192, 7.281], [2.065, 2.384, 6.626], [2.065, 4.768, 6.626], [2.065, 0.0, 6.626]]}}, {"contact_thickness": "10 planes", "contact_strains": [0.0316, -0.0323], "area_A2": 29.54, "weight": 0.5, "values": {"electron_barrier_eV": -0.583, "hole_barrier_eV": 1.355, "work_function_of_slab_underside_eV": 4.777, "vacuum_level_change_on_adding_sheet_eV": 0.216, "rigid_work_of_separation_J_per_m2": 3.102, "spacing_between_outer_planes_A": 1.816}, "largest_force_eV_per_A": 0.038, "structure_from_learned_potential": {"cell_A": [[4.129, 0.0, 0.0], [0.0, 7.152, 0.0], [0.0, 0.0, 32.071]], "symbols": ["Bi", "Bi", "Se", "Se", "Se", "Bi", "Bi", "Se", "Se", "Se", "Co", "Co", "Co", "Co", "Co", "Co", "Co", "Co", "Co", "Co", "Co", "Co", "Co", "Co", "Co", "Co", "Co", "Co", "Co", "Co", "Co", "Co", "Co", "Co", "Co", "Co", "Co", "Co", "Co", "Co"], "positions_A": [[1.787, 4.678, 23.632], [2.028, 6.294, 17.586], [1.8, 7.089, 21.479], [1.296, 3.601, 17.239], [3.861, 5.921, 25.071], [3.848, 8.257, 23.344], [5.885, 9.385, 20.044], [3.855, 10.732, 21.483], [3.831, 8.43, 17.929], [5.923, 9.474, 25.006], [0.024, -0.002, 15.893], [-0.018, 2.354, 15.874], [-0.027, 4.791, 15.817], [2.075, 5.972, 15.079], [2.076, 1.177, 15.135], [2.114, 3.562, 15.157], [0.0, 5.96, 13.785], [0.0, 1.192, 13.785], [0.0, 3.576, 13.785], [2.065, 4.768, 13.086], [2.065, 0.0, 13.086], [2.065, 2.384, 13.086], [0.0, 4.768, 11.686], [0.0, 0.0, 11.686], [0.0, 2.384, 11.686], [2.065, 3.576, 11.022], [2.065, 5.96, 11.022], [2.065, 1.192, 11.022], [0.0, 3.576, 9.606], [0.0, 5.96, 9.606], [0.0, 1.192, 9.606], [2.065, 2.384, 8.966], [2.065, 4.768, 8.966], [2.065, 0.0, 8.966], [0.0, 2.384, 7.52], [0.0, 4.768, 7.52], [0.0, 0.0, 7.52], [2.065, 1.192, 7.0], [2.065, 3.576, 7.0], [2.065, 5.96, 7.0]]}, "structure_after_dft": {"cell_A": [[4.129, 0.0, 0.0], [0.0, 7.152, 0.0], [0.0, 0.0, 32.071]], "symbols": ["Bi", "Bi", "Se", "Se", "Se", "Bi", "Bi", "Se", "Se", "Se", "Co", "Co", "Co", "Co", "Co", "Co", "Co", "Co", "Co", "Co", "Co", "Co", "Co", "Co", "Co", "Co", "Co", "Co", "Co", "Co", "Co", "Co", "Co", "Co", "Co", "Co", "Co", "Co", "Co", "Co"], "positions_A": [[1.764, 4.728, 23.812], [1.955, 6.267, 17.829], [1.762, 7.139, 21.727], [1.497, 3.56, 17.408], [3.823, 5.984, 25.261], [3.826, 8.315, 23.57], [5.896, 9.413, 20.231], [3.823, 10.791, 21.716], [3.813, 8.399, 18.269], [5.893, 9.54, 25.219], [0.008, -0.013, 16.052], [-0.046, 2.358, 16.029], [-0.077, 4.782, 15.985], [2.076, 5.994, 15.156], [2.06, 1.177, 15.213], [2.084, 3.56, 15.17], [0.0, 5.96, 13.859], [0.0, 1.192, 13.859], [0.0, 3.576, 13.859], [2.065, 4.768, 13.054], [2.065, 0.0, 13.054], [2.065, 2.384, 13.054], [0.0, 4.768, 11.694], [0.0, 0.0, 11.694], [0.0, 2.384, 11.694], [2.065, 3.576, 10.914], [2.065, 5.96, 10.914], [2.065, 1.192, 10.914], [0.0, 3.576, 9.525], [0.0, 5.96, 9.525], [0.0, 1.192, 9.525], [2.065, 2.384, 8.754], [2.065, 4.768, 8.754], [2.065, 0.0, 8.754], [0.0, 2.384, 7.356], [0.0, 4.768, 7.356], [0.0, 0.0, 7.356], [2.065, 1.192, 6.703], [2.065, 3.576, 6.703], [2.065, 5.96, 6.703]]}}], "notes_on_the_results": {"notes": ["in the second cell, the atoms of the sheet's lowest plane lie from 1.39 to 2.25 Å over the contact's top plane, and the barriers are means over places that differ by up to 0.24 eV", "in the slab's own method the sheet's conduction edge lies at −0.12 eV from the Fermi level, so with 0.1 eV of smearing electrons enter that band and hold the Fermi level there; the electron barrier uses HSE06's edge with its spin–orbit shift, which lies at −0.51 eV from that one", "a negative electron barrier means that there is none, and its size is overstated, by up to 0.51 eV, since in the slab's own method, which has no spin–orbit coupling, that band begins to fill so much later", "a bond in the sheet has changed by over 10%, so the barriers only say where the free sheet's edges would lie"]}, "run_times": ["starting structure from the learned potential PET-MAD, 2 runs (34 to 40 atoms): 38 to 64 s each on 16 vCPUs (AMD EPYC, Intel Xeon).", "r²SCAN+rVV10 relaxation in our DFT code, 2 runs (34 to 40 atoms): 1,486 to 4,114 s each on 16 vCPUs (Intel Xeon).", "r²SCAN+rVV10 single point in our DFT code, 2 runs (34 to 40 atoms): 282 to 642 s each on 60 vCPUs (AMD EPYC, Intel Xeon).", "r²SCAN+rVV10 single points on the whole and its two parts in our DFT code, 2 runs (34 to 40 atoms): 430 to 679 s each on 16 vCPUs (AMD EPYC).", "HSE06 run on the free sheet of Bi₂Se₃ for its spin–orbit shifts, without the coupling, started from r²SCAN, in our DFT code (5 atoms): 58 s on 16 vCPUs (Intel Xeon).", "HSE06 run on the free sheet of Bi₂Se₃ for its spin–orbit shifts, with the coupling, started from r²SCAN, in our DFT code (5 atoms): 725 s on 16 vCPUs (Intel Xeon)."]}